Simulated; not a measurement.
{"formula": "ZrNi4B", "space_group": "P6/mmm", "property": "plasma frequency and Fermi velocity", "method": {"name": "r²SCAN", "program": "The DFT code and BoltzTraP2 26.3.1", "known_error": "In our tests on 28 metals, its plasma frequencies missed the measured ones by 13% in the median and were mostly too high, most of all in the magnets Fe and FeSn, at 1.7 and 2.6 times the measured."}, "notes": ["BoltzTraP2 interpolated the bands from 1960 irreducible k-points. The sums over the Fermi surface are at 300 K, without spin–orbit coupling. The plasma frequency is Drude's, unscreened. All electrons are taken to have one mean free path λ, which isn't calculated. Correlations that make electrons heavier are left out."], "values": {"plasma_frequency_eV": 3.76, "rms_fermi_velocity_1e5_m_per_s": 3.53, "resistivity_times_mean_free_path_1e-16_ohm_m2": 13.1, "lowest_plasma_frequency_eV": 3.15, "highest_plasma_frequency_eV": 4.74, "resistivity_times_mean_free_path_along_best_axis_1e-16_ohm_m2": 9.44, "resistivity_times_mean_free_path_along_worst_axis_1e-16_ohm_m2": 16.3}, "structure": {"cell": {"a": 4.794, "c": 6.913}, "sites": [["Zr", "1a", 0, 0, 0], ["Zr", "1b", 0, 0, 0.5], ["Ni", "2c", "1/3", "2/3", 0], ["Ni", "6i", 0.5, 0, 0.2887], ["B", "2d", "1/3", "2/3", 0.5]], "relaxed_in": "r²SCAN", "starting_structure": "a calculated one from the Alexandria database"}, "ground_state": {"method": "r²SCAN", "program": "dft", "energy_above_hull_meV_per_atom": 31, "magnetic_order": "none"}, "notes_on_the_results": {"notes": ["The plasma frequency is 3.15 eV in the ab plane and 4.74 along c, with a root mean square of 3.76. On their own k-mesh, these sums have 0.50 states per eV and atom at the Fermi level.", "The resistivity times λ is 16.3 × 10⁻¹⁶ Ω m² in the ab plane and 9.44 along c, with a harmonic mean of 13.1."]}, "run_times": {"this_property": ["r²SCAN single point with band energies (12 atoms, 384 k-points, bands at 56 k-points): 22 s on 4 vCPUs (AMD EPYC).", "r²SCAN single point with band energies, 10 runs (12 atoms, 384 k-points): from 9 s (bands at 144 k-points) to 21 s (bands at 750 k-points) on 16 vCPUs (AMD EPYC), summing to 2.7 min.", "BoltzTraP2, band interpolation and Boltzmann transport, 5 runs (12 atoms, 12 bands): from 5 s (56 irreducible k-points) to 46 s (1,960 irreducible k-points) on 4 vCPUs (Intel Xeon), summing to 78 s.", "Together these used 50 vCPU-minutes."]}}